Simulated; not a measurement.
{"formula": "Sc2IrGa6", "space_group": "Cmmm", "property": "electric field gradients and quadrupole couplings", "method": {"name": "r²SCAN", "program": "dft", "known_error": "These runs use's own PAW data, which differ from the ground state's."}, "notes": ["The gradients are for atoms at rest. Vzz is the tensor's principal value of largest size. A coupling is the size of eQVzz/h, for the isotope's tabulated quadrupole moment Q (Stone, IAEA, INDC(NDS)-0833, 2021). A site's number counts its element's sites in the structure's order.", "Spin–orbit coupling is left out, which can move the gradients at and beside Ir. In our tests it moved some heavy elements' by next to nothing, and Bi's in Bi₂Se₃ by over half."], "caution": "Some of these results are doubtful; see the notes after them.", "structure": {"cell": {"a": 6.476, "b": 11.527, "c": 4.097}, "sites": [["Sc", "4i", 0, 0.2849, 0], ["Ir", "2c", 0.5, 0, 0.5], ["Ga", "4g", 0.2504, 0, 0], ["Ga", "8q", 0.199, 0.1447, 0.5]], "relaxed_in": "r²SCAN", "starting_structure": "a calculated one from the Alexandria database"}, "values": {"sites": {"Sc": {"Vzz_1e21_V_per_m2": -2.66, "asymmetry": 0.32, "isotope": "45Sc", "quadrupole_coupling_size_MHz": 14.2, "highest_NQR_line_MHz": 3.0}, "Ir": {"Vzz_1e21_V_per_m2": 12.3, "asymmetry": 0.72, "Vzz_axis": "along a", "isotope": "191Ir", "quadrupole_coupling_size_MHz": 243, "highest_NQR_line_MHz": 131}, "Ga1": {"Vzz_1e21_V_per_m2": -5.93, "asymmetry": 0.53, "isotope": "69Ga", "quadrupole_coupling_size_MHz": 24.5, "highest_NQR_line_MHz": 12.8}, "Ga2": {"Vzz_1e21_V_per_m2": -5.42, "asymmetry": 0.93, "isotope": "69Ga", "quadrupole_coupling_size_MHz": 22.4, "highest_NQR_line_MHz": 12.7}}}, "ground_state": {"method": "r²SCAN", "program": "dft", "energy_above_hull_meV_per_atom": 75, "magnetic_order": "none"}, "notes_on_the_results": {"notes": ["By Löwdin's projections in the DFT code, Ir's d orbitals hold 8.13 electrons, and dxy + dx²−y² − (dxz + dyz)/2 − dz² is +0.08, with z along the axis of Vzz. These counts move charge from anions to cations, so they compare only between sites with like neighbours, and to about 0.03 electron. A positive imbalance makes Vzz more positive, but uneven p orbitals, which aren't counted, often outweigh it.", "The gradient at Ir is less sure than the known error says.", "At Sc, Ga1 and Ga2, a coarser mesh of k-points may change the gradient by up to a quarter, or by 0.04 × 10²¹ V/m² where it is small.", "Where the asymmetry is near 1, Vzz's sign and axis say little."]}, "run_times": {"this_property": ["r²SCAN single point with electric field gradients (9 atoms, 2,560 k-points): 1.8 min on 4 vCPUs (Intel Xeon).", "r²SCAN single point with electric field gradients on a coarser k-mesh as a check (9 atoms, 1,300 k-points): 38 s on 4 vCPUs (Intel Xeon).", "r²SCAN single point (9 atoms, 648 k-points): 74 s on 4 vCPUs (Intel Xeon).", "Together these used 15 vCPU-minutes."]}}